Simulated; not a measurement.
{"formula": "Pd5GaSe", "space_group": "P4/mmm", "property": "Bader charges", "method": {"name": "r²SCAN, with Bader's analysis of the density", "program": "our DFT code", "known_error": "In our tests on over 100 crystals, our DFT code's and VASP's mean charges of an element differed by 0.01 e in the median, and by about 0.3 e at most, in perchlorates, where our DFT code's match a calculation with all the electrons."}, "notes": ["Sites are numbered by element in the order of the structure's list, and are given only where an element's atoms differ by 0.05 e or more.", "A Bader charge is not an oxidation state: in a salt it's usually smaller, and in an alloy it also counts how the atoms share the space.", "Our own script averages the atoms' charges, and gives any maximum of the density on a bond between two like atoms of a non-metal or metalloid to those atoms.", "Electrons between the atoms, as in an electride, count as an atom's unless the density has a maximum there."], "structure": {"cell": {"a": 3.994, "c": 6.945}, "sites": [["Pd", "1a", 0, 0, 0], ["Pd", "4i", 0, 0.5, 0.2666], ["Ga", "1c", 0.5, 0.5, 0], ["Se", "1b", 0, 0, 0.5]], "relaxed_in": "r²SCAN", "starting_structure": "a calculated one from the Alexandria database"}, "values": {"mean_charges_e": {"Pd": -0.1, "Ga": 0.72, "Se": -0.23}, "charges_of_unlike_sites_e": {"Pd1": -0.19, "Pd2": -0.08}, "mean_basin_volumes_Å3": {"Pd": 16.4, "Ga": 12.0, "Se": 17.0}}, "ground_state": {"method": "r²SCAN", "program": "our DFT code", "energy_above_hull_meV_per_atom": 23, "magnetic_order": "none"}, "run_times": {"this_property": ["Our DFT code, r²SCAN single point with Bader charges (7 atoms, 810 k-points): 14 s on 4 vCPUs (AMD EPYC)."]}}